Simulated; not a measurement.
{"material": "amorphous Al₀.₈P₀.₂O₁.₇ on GaN", "family": "amorphous insulators on GaN and silicon carbide", "design": {"channel": "GaN", "host": "Al", "guest": "P", "share": 0.2, "nitrogen": 0}, "what": "one cell of amorphous Al₀.₈P₀.₂O₁.₇", "formula": "Al35O75P9", "method": "Quenched from the melt with the learned potential PET-MAD, which also gave the vibrations, and relaxed with its cell in r²SCAN (our DFT code). The gap with vibrations is from one snapshot, so its difference from the gap at rest is noisy. A gap is at Γ. It passes over one filled level for every 20 anions, and up to as many empty ones that are spread over fewer than ten atoms. Our DFT code is version 0.2.0, and VASP is version 6.6.1, in our patched build r10. PET-MAD gives forces in two ways, as the gradient of its energy and by a quicker direct prediction, which needn't agree with it. This cell was quenched with the gradient, and the glasses in the method's own check against measurements with the direct forces. The optical permittivity is from r²SCAN in VASP.", "check_against_measurements": {"summary": "Barriers for holes were compared with 18 photoemission values from three groups, mostly of simple oxides on GaN. A change of insulator within one group's values was 0.63 eV off, against 1.03 eV for predicting no change, but among the metal oxides alone it was hardly better than predicting no change. Barriers for electrons failed the same check (1.6 eV off, no better than no change), and oxynitrides, the interface's own dipole and the other properties are unchecked.", "properties": {"barrier for holes": {"bar": "missed, with an error in a change of 0.63 eV, where 0.5 was allowed and predicting no change gives 1.03", "least_change_taken_as_resolved": "0.65 eV"}}, "failed": {"barrier for electrons": "an error in a change of 1.63 eV, against a bar of 0.50 and 1.60 for predicting no change"}}, "known_limit": "Against 12 measured cases on GaN and SiC, ten of this method's conduction edges were within about 0.8 eV, as often high as low. MgO's was about 3 eV too low, and that of an oxide of Al and Ti 1.5 eV too high. So a change in the barrier for electrons between insulators was no better than predicting none.", "caveats": ["By our own rule, a cell is partly crystallised if its cations' strongest Bragg peak is over half a perfect crystal's. Glassy ones have 0.15 to 0.4 of it, and some lie between.", "The hybrid's gaps of these glasses can miss those of real films by about 2 eV either way. Silica's is 9.9 eV against a measured 8.9 (Afanas'ev and Stesmans, 2000), and MgO's barriers on GaN are 2.3 eV for holes and 0.1 for electrons, against a measured 1.2 and 2.8 (Supardan and colleagues, 2019)."], "quench_ps": 13.8, "partly_crystallised": false, "density_g_cm3": 2.537, "optical_permittivity_zz": 2.375, "gap_ev": {"r2scan": 4.442, "hse06": 5.508, "dielectric_dependent_pbe0": 7.987, "dielectric_dependent_pbe0_with_vibrations": 7.708}, "cations": {"Al": {"anions_around": 4.314, "median_bond_angstrom": 1.792}, "P": {"anions_around": 4.0, "median_bond_angstrom": 1.528}}, "largest_force_left_ev_angstrom": 0.026, "structure_from_learned_potential": {"lattice_angstrom": [[11.622, 0.0, 0.0], [0.0, 11.622, 0.0], [0.0, 0.0, 11.622]], "sites_fractional": [["O", 0.4554, 0.5857, 0.4257], ["O", 0.5355, 0.3187, 0.9029], ["O", 0.8578, 0.6021, 0.413], ["O", 0.6949, 0.1137, 0.7347], ["Al", 0.2688, 0.0367, 0.919], ["Al", 0.8835, 0.6919, 0.5341], ["Al", 0.7579, 0.3659, 0.5779], ["Al", 0.8398, 0.0897, 0.7734], ["O", 0.3367, 0.2806, 0.4936], ["O", 0.5452, 0.1305, 0.5247], ["O", 0.6437, 0.4697, 0.0521], ["Al", 0.8626, 0.6805, 0.1045], ["P", 0.7503, 0.4789, 0.9778], ["O", 0.8883, 0.7057, 0.8458], ["Al", 0.5079, 0.4299, 0.9976], ["Al", 0.6782, 0.8959, 0.0684], ["Al", 0.5925, 0.2268, 0.7946], ["O", 0.348, 0.5006, 0.2646], ["O", 0.5792, 0.3718, 0.5361], ["Al", 0.5224, 0.9653, 0.846], ["O", 0.5014, 0.7967, 0.3812], ["Al", 0.3274, 0.3644, 0.1968], ["O", 0.9209, 0.3789, 0.5697], ["Al", 0.7162, 0.1599, 0.1392], ["O", 0.1049, 0.0353, 0.8861], ["O", 0.3252, 0.4176, 0.8351], ["Al", 0.289, 0.0385, 0.1919], ["O", 0.0747, 0.5983, 0.8335], ["O", 0.6642, 0.2012, 0.2955], ["O", 0.9724, 0.1476, 0.4145], ["O", 0.8483, 0.5368, 0.038], ["O", 0.5651, 0.8508, 0.1497], ["O", 0.3221, 0.1809, 0.9066], ["Al", 0.8587, 0.1165, 0.5099], ["O", 0.7199, 0.5198, 0.6294], ["O", 0.5442, 0.7104, 0.5704], ["O", 0.923, 0.7642, 0.2198], ["O", 0.7252, 0.449, 0.3392], ["O", 0.2126, 0.0175, 0.0653], ["Al", 0.0665, 0.0416, 0.0401], ["Al", 0.6283, 0.0991, 0.4007], ["Al", 0.6333, 0.0453, 0.617], ["O", 0.6519, 0.6441, 0.3935], ["P", 0.3276, 0.5607, 0.3787], ["O", 0.7913, 0.35, 0.9516], ["O", 0.1902, 0.3187, 0.2333], ["O", 0.6449, 0.9052, 0.9155], ["O", 0.7804, 0.7851, 0.0277], ["Al", 0.7834, 0.3101, 0.3113], ["O", 0.576, 0.925, 0.6868], ["Al", 0.0526, 0.0869, 0.302], ["Al", 0.7745, 0.8224, 0.876], ["P", 0.9163, 0.313, 0.9099], ["O", 0.731, 0.0312, 0.4924], ["O", 0.5285, 0.0371, 0.307], ["O", 0.8219, 0.263, 0.1649], ["O", 0.0068, 0.7729, 0.5051], ["O", 0.8966, 0.1861, 0.88], ["Al", 0.4996, 0.1695, 0.221], ["Al", 0.5938, 0.4448, 0.6698], ["O", 0.9972, 0.9175, 0.0879], ["P", 0.0128, 0.6964, 0.897], ["O", 0.1318, 0.3042, 0.4581], ["Al", 0.9885, 0.4627, 0.6779], ["O", 0.5396, 0.1105, 0.8862], ["O", 0.2056, 0.1009, 0.3105], ["O", 0.726, 0.5283, 0.8598], ["O", 0.7904, 0.2567, 0.4664], ["O", 0.7457, 0.0204, 0.1162], ["Al", 0.4727, 0.2633, 0.5525], ["O", 0.7638, 0.6226, 0.2158], ["O", 0.0036, 0.6814, 0.0252], ["O", 0.2706, 0.4949, 0.4729], ["Al", 0.2193, 0.3646, 0.5681], ["Al", 0.4902, 0.895, 0.2638], ["O", 0.942, 0.3473, 0.306], ["O", 0.8758, 0.9457, 0.8219], ["Al", 0.9775, 0.2876, 0.164], ["O", 0.4051, 0.3515, 0.072], ["O", 0.9174, 0.5986, 0.6562], ["O", 0.2771, 0.6791, 0.3578], ["O", 0.3097, 0.6254, 0.7859], ["O", 0.9096, 0.1088, 0.6458], ["Al", 0.0309, 0.9334, 0.7962], ["Al", 0.6474, 0.7934, 0.6453], ["O", 0.9967, 0.3249, 0.0133], ["P", 0.5376, 0.6889, 0.4431], ["Al", 0.1772, 0.6102, 0.7191], ["Al", 0.2496, 0.2481, 0.3635], ["Al", 0.7864, 0.6105, 0.7437], ["O", 0.4803, 0.5188, 0.7244], ["O", 0.3975, 0.2584, 0.2881], ["O", 0.1761, 0.7293, 0.6291], ["P", 0.3911, 0.5298, 0.8217], ["Al", 0.9848, 0.3057, 0.4459], ["O", 0.076, 0.8069, 0.8642], ["O", 0.3373, 0.9092, 0.2623], ["Al", 0.4603, 0.1993, 0.9928], ["O", 0.582, 0.2095, 0.0978], ["O", 0.9501, 0.3882, 0.8087], ["O", 0.7715, 0.782, 0.5659], ["O", 0.4528, 0.5565, 0.9348], ["O", 0.0271, 0.1413, 0.1568], ["Al", 0.3272, 0.2728, 0.7842], ["P", 0.0093, 0.8597, 0.2066], ["O", 0.3751, 0.9466, 0.8672], ["O", 0.1897, 0.8738, 0.4696], ["O", 0.9904, 0.9511, 0.3008], ["P", 0.112, 0.8242, 0.565], ["O", 0.1324, 0.8158, 0.2246], ["O", 0.2182, 0.2762, 0.6883], ["Al", 0.2346, 0.8201, 0.334], ["P", 0.7561, 0.5767, 0.335], ["O", 0.6866, 0.3281, 0.7174], ["O", 0.6975, 0.7339, 0.7722], ["O", 0.0772, 0.9184, 0.6513], ["O", 0.4031, 0.1049, 0.1204], ["O", 0.4616, 0.2481, 0.7049], ["O", 0.1341, 0.4837, 0.6456]]}, "structure_after_r2scan": {"lattice_angstrom": [[11.83, 0.125, 0.313], [0.125, 11.644, -0.064], [0.313, -0.064, 11.525]], "sites_fractional": [["O", 0.4459, 0.5999, 0.4478], ["O", 0.539, 0.3216, 0.905], ["O", 0.8528, 0.6021, 0.4098], ["O", 0.6969, 0.1172, 0.7356], ["Al", 0.277, 0.0364, 0.9189], ["Al", 0.8841, 0.6929, 0.5282], ["Al", 0.7812, 0.3702, 0.5948], ["Al", 0.8394, 0.0906, 0.7711], ["O", 0.3223, 0.2562, 0.5033], ["O", 0.5446, 0.1285, 0.5287], ["O", 0.6342, 0.4796, 0.0499], ["Al", 0.8606, 0.6865, 0.1036], ["P", 0.7445, 0.4847, 0.9776], ["O", 0.8882, 0.7111, 0.8399], ["Al", 0.5041, 0.4345, 0.999], ["Al", 0.6812, 0.9026, 0.0689], ["Al", 0.5866, 0.2288, 0.7912], ["O", 0.3805, 0.5, 0.2708], ["O", 0.5321, 0.3784, 0.5256], ["Al", 0.5296, 0.968, 0.8496], ["O", 0.5025, 0.7992, 0.384], ["Al", 0.3419, 0.3656, 0.2116], ["O", 0.9319, 0.3829, 0.5769], ["Al", 0.7149, 0.1628, 0.1463], ["O", 0.1133, 0.0302, 0.8854], ["O", 0.3277, 0.4176, 0.834], ["Al", 0.2903, 0.0324, 0.1897], ["O", 0.0659, 0.5952, 0.8168], ["O", 0.6756, 0.1991, 0.3041], ["O", 0.9701, 0.1509, 0.4086], ["O", 0.8367, 0.5432, 0.0374], ["O", 0.5673, 0.8534, 0.1474], ["O", 0.3227, 0.1817, 0.9154], ["Al", 0.8559, 0.1228, 0.506], ["O", 0.7147, 0.5148, 0.6203], ["O", 0.5448, 0.7226, 0.578], ["O", 0.929, 0.7639, 0.2176], ["O", 0.7277, 0.4538, 0.3282], ["O", 0.217, 0.0135, 0.0652], ["Al", 0.0743, 0.0371, 0.0395], ["Al", 0.6271, 0.0963, 0.4004], ["Al", 0.6365, 0.0512, 0.6185], ["O", 0.6446, 0.6378, 0.4009], ["P", 0.336, 0.5573, 0.384], ["O", 0.7868, 0.3542, 0.9546], ["O", 0.2068, 0.3271, 0.2484], ["O", 0.6519, 0.9117, 0.9157], ["O", 0.7846, 0.7924, 0.0268], ["Al", 0.7842, 0.3125, 0.3156], ["O", 0.5831, 0.9313, 0.6904], ["Al", 0.0551, 0.0861, 0.2985], ["Al", 0.7792, 0.8253, 0.8729], ["P", 0.9106, 0.3144, 0.9084], ["O", 0.7335, 0.0382, 0.4893], ["O", 0.5303, 0.0353, 0.3089], ["O", 0.8187, 0.2647, 0.1637], ["O", 0.0102, 0.7661, 0.506], ["O", 0.8923, 0.1893, 0.8751], ["Al", 0.4939, 0.1602, 0.2223], ["Al", 0.5823, 0.4423, 0.6453], ["O", 0.0087, 0.9126, 0.0855], ["P", 0.0071, 0.6957, 0.888], ["O", 0.1271, 0.2984, 0.4648], ["Al", 0.9932, 0.4731, 0.684], ["O", 0.5386, 0.1136, 0.8881], ["O", 0.2038, 0.0994, 0.3067], ["O", 0.7281, 0.5283, 0.8563], ["O", 0.7971, 0.2704, 0.4722], ["O", 0.747, 0.0235, 0.1183], ["Al", 0.4574, 0.2559, 0.5547], ["O", 0.7605, 0.6388, 0.2199], ["O", 0.9983, 0.6747, 0.0166], ["O", 0.2772, 0.4828, 0.4704], ["Al", 0.2111, 0.3486, 0.577], ["Al", 0.4895, 0.8939, 0.2658], ["O", 0.9427, 0.3454, 0.3017], ["O", 0.8812, 0.9493, 0.8202], ["Al", 0.9666, 0.2824, 0.1577], ["O", 0.4089, 0.3482, 0.0766], ["O", 0.9077, 0.5977, 0.6504], ["O", 0.2759, 0.6694, 0.3545], ["O", 0.3066, 0.6223, 0.7848], ["O", 0.9063, 0.1145, 0.6395], ["Al", 0.0359, 0.9331, 0.7973], ["Al", 0.6507, 0.7989, 0.6458], ["O", 0.9895, 0.3237, 0.0085], ["P", 0.5341, 0.6946, 0.4516], ["Al", 0.1832, 0.6059, 0.7119], ["Al", 0.2488, 0.2428, 0.3682], ["Al", 0.7747, 0.6073, 0.7349], ["O", 0.4889, 0.5237, 0.7324], ["O", 0.4027, 0.2538, 0.2985], ["O", 0.1786, 0.7232, 0.6209], ["P", 0.3899, 0.5301, 0.8234], ["Al", 0.9854, 0.3079, 0.443], ["O", 0.0755, 0.8022, 0.8585], ["O", 0.3389, 0.9042, 0.26], ["Al", 0.4618, 0.2039, 0.9979], ["O", 0.5821, 0.2061, 0.105], ["O", 0.9444, 0.3915, 0.8081], ["O", 0.7716, 0.785, 0.5581], ["O", 0.4383, 0.5574, 0.941], ["O", 0.0302, 0.1414, 0.1537], ["Al", 0.3216, 0.271, 0.792], ["P", 0.017, 0.8548, 0.2044], ["O", 0.3849, 0.9456, 0.8683], ["O", 0.1879, 0.8678, 0.4618], ["O", 0.9988, 0.9492, 0.2991], ["P", 0.1129, 0.818, 0.5608], ["O", 0.1369, 0.8058, 0.2194], ["O", 0.2105, 0.2729, 0.7058], ["Al", 0.2365, 0.8101, 0.3257], ["P", 0.7535, 0.581, 0.3345], ["O", 0.6728, 0.3265, 0.6988], ["O", 0.6996, 0.7377, 0.7708], ["O", 0.078, 0.9136, 0.649], ["O", 0.4039, 0.1012, 0.1216], ["O", 0.455, 0.2418, 0.7099], ["O", 0.1373, 0.4798, 0.6432]]}, "run_times": ["r²SCAN and HSE06 on the channel's crystal in our DFT code (4 atoms): 11 s on 16 vCPUs (Intel Xeon).", "melt and quench of the insulator on the channel with PET-MAD, 10 runs (301 atoms): 725 to 1,901 s each on 16 vCPUs (AMD EPYC, Intel Xeon).", "r²SCAN relaxation of the stack in our DFT code, 10 runs (391 atoms): 341 to 1,658 s each on 16 vCPUs (AMD EPYC, Intel Xeon).", "melt, quench and vibrations of the glass with PET-MAD, on its energy's gradient, 6 runs (119 atoms): 1,978 to 2,913 s each on 4 vCPUs (Intel Xeon).", "r²SCAN relaxation of the glass in our DFT code, 6 runs (119 atoms): 115 to 256 s each on 16 vCPUs (AMD EPYC).", "levels of the glass in our DFT code, once with HSE06 and twice with dielectric-dependent PBE0, 6 runs (119 atoms): 164 to 231 s each on 16 vCPUs (AMD EPYC)."]}